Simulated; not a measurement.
{"formula": "La3CoWO6S3", "space_group": "P6_3/m", "property": "point defect", "of": {"defect": "Cr on W's site"}, "method": {"name": "r²SCAN supercell at one k-point, searched from several starting structures in PBEsol, corrected for its size, and set against HSE06's band edges", "program": "VASP 6.6.1, with our DFT code for the band edges and the permittivity, and pydefect 0.10.1 for the correction", "known_error": "Twenty-nine levels of Ti to Cu, nearly all in tetrahedral semiconductors, were 0.2 eV from measured ones on average, but both in gaps of over 3.5 eV were 0.8 too high; formation energies were 0.5 eV off for Schottky and Frenkel pairs, nearly all in halides, and a like calculation of neutral oxygen vacancies was 0.8 eV off."}, "notes": ["Charges from +2 to −4 were calculated, in a supercell of 84 atoms whose images lie 10.9 Å apart. There, at one mean-value k-point, away from Γ, VASP relaxed 34 defect structures with PBEsol, and then, with r²SCAN, the best at each charge that the defect held. A relaxation stops, often at its first step in the second functional, once it is predicted to gain under 4 meV more in the first or 8 meV in the second, and that gain is counted. One that runs out of steps may have up to 50 meV left. The size correction (after Kumagai and Oba) uses a static permittivity of 22 to 25 by axis.", "An electron that might trap itself beside it wasn't sought. Only the nearest neighbours are listed, so longer bonds may be left out. The host's Co may turn high-spin beside a defect, which wasn't sought, so lower states may have been missed.", "The remaining notes are on the crystal's structure and ground state.", "The gap in r²SCAN is typically 20 to 30% too narrow, by our tests."], "caution": "Some of these results are doubtful; see the notes after them.", "structure": {"cell": {"a": 9.385, "c": 5.539}, "sites": [["La", "6h", 0.4055, 0.09, 0.25], ["Co", "2b", 0, 0, 0], ["W", "2c", "1/3", "2/3", 0.25], ["O", "12i", 0.1626, 0.5265, 0.0259], ["S", "6h", 0.0441, 0.8318, 0.25]], "relaxed_in": "r²SCAN", "starting_structure": "a calculated one from the Alexandria database"}, "values": {"stable_charges": null, "transition_levels": null}, "ground_state": {"method": "r²SCAN", "program": "our DFT code", "energy_above_hull_meV_per_atom": 0, "magnetic_order": "none"}, "notes_on_the_results": {"notes": ["The band edges are HSE06's, by our DFT code, 2.0 eV apart. Aligned by the mean electrostatic potential, HSE06's valence-band top lies 0.27 eV below r²SCAN's, and its conduction-band bottom 0.44 eV above r²SCAN's, whose gap is 1.26 eV with the supercell's settings. These values leave out spin–orbit coupling, which hardly changes the ground state's gap. Unless it is said below, a deep level stays put while those edges move, so its depth changes by that edge's shift.", "The defect's levels aren't settled, since at a charge of +1, 0 and −1 a run didn't finish or didn't settle.", "The study goes on without counting those runs of the defect, so none of the numbers below is settled. That leaves no calculated state at a charge of +1, though one there may be stable. It may lie far lower, so any formation energy below may be far too high, and any charge beyond those that were calculated is a guess. As the Fermi level rises through the gap, the defect's charge goes from 0 to −1, then −2, then −3. (0/−1) isn't settled: at a charge of 0, a state that holds its hole may be missing. (−1/−2) lies 0.77 eV above the valence-band top and 1.20 eV below the conduction-band bottom. (−2/−3) lies 1.31 eV above the valence-band top and 0.66 eV below the conduction-band bottom. It isn't known whether the defect can turn positive.", "At a charge of −1, with one unpaired electron and 77% of the atoms' spin on one Cr, it has 6 O at 1.90 Å, where W had 6 O at 1.93 Å. At a charge of −2, with two unpaired electrons and 93% of the atoms' spin on one Cr, it has 6 O at 1.94 to 1.98 Å, where W had 6 O at 1.93 Å. At a charge of −3, with five unpaired electrons and 87% of the atoms' spin on one Co and one Cr, it has 6 O at 1.95 to 1.98 Å, where W had 6 O at 1.93 Å.", "Formation energy, not settled: 1.64 eV with the Fermi level in mid-gap (2.74 eV or less at the valence-band top and −1.00 eV at the conduction-band bottom), under the conditions of growth that favour the defect most, with chemical potentials, counted from the elements at 0 K, of −2.74 eV for Cr and −3.36 eV for W, in equilibrium with solid Co₃S₄ from the Materials Project, solid La₂O₂S from the Materials Project, solid LaCrO₃ from the Materials Project, solid La₂O₂(SO₄) from the Materials Project and solid La₃CrWO₆S₃ from the Materials Project. Where the energy is below zero, the defect would form until it had moved the Fermi level.", "At a charge of −1 the defect can capture an electron from the conduction-band bottom, which frees 1.20 eV. Its luminescence isn't settled, since its levels aren't, so these numbers are only for information. The atoms then move, by 1.5 amu^½ Å in mass-weighted distance, and give 0.59 eV to phonons, so the emission peaks at 0.61 eV. Of that relaxation, 0.19 eV is the correction for the cell's size, mostly for the ions' polarisation beyond it. The motion and its forces are only those within the cell. By the forces that set off that motion, the phonons' mean energy is 69 meV, and so the Huang–Rhys factor is 8.6. That makes the band 0.48 eV wide at half its height in the cold, and 0.51 eV at 300 K. The two states' parabolas cross 0.16 eV up, which is the classical barrier to capture without light. Any error in HSE06's gap passes into these energies.", "At a charge of +1, 0 and −1 at least one starting structure didn't settle, or rearranged the whole cell, and is left out. Where Cr has a partly filled d or f shell, its levels are less sure, since r²SCAN misplaces such a shell. At a charge of 0 a state with two unpaired electrons lay lowest in PBEsol, but had some of its charge in a band. So the one that was kept, with no unpaired electrons, may be an excited state, and that charge more stable than it seems. Not every starting structure settled in the search for a distortion that traps a hole at a charge of 0, so a lower state at a charge of +1 may have been missed.", "These further numbers aren't settled. By r²SCAN's own states, at +2, 0, −1, −2, −3 and −4, (0/−1) lies 0.16 eV inside the valence band."]}, "run_times": {"this_property": ["Our DFT code, HSE06 single point with band energies (28 atoms, 45 k-points, bands at 3 k-points): 6.4 min on 16 vCPUs (AMD EPYC).", "Our DFT code, r²SCAN single point with band energies (28 atoms, 54 k-points, bands at 4 k-points): 25 s on 4 vCPUs (AMD EPYC).", "Our DFT code, r²SCAN DFPT Γ-point phonons, permittivity and Born charges with their ground state (28 atoms, 96 k-points, further k-points of its own for the field's response): 2.5 min on 16 vCPUs (AMD EPYC).", "pydefect, finite-size charge corrections, 36 runs: 2 to 3 s each on 4 vCPUs, summing to 79 s.", "Its runs, timed or not, include those on the perfect crystal, and any on an element, but not those behind its hull of competing phases."]}}